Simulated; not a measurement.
{"formula": "MgZn3", "space_group": "R-3m", "property": "surface energy and work function", "of": {"face": "(0 1 -1 2)", "termination": "3 Zn, with Mg at 0.20 Å beneath it as cut"}, "method": {"name": "r²SCAN on a slab", "program": "dft", "known_error": "In our r²SCAN tests, work functions were 0.2 eV too low on average and up to 0.7 (37 faces of 16 crystals), and five elements' mean surface energies within 21% of measurement; compounds' are untested."}, "notes": ["The surface stress is rough: in our test on one face of a metal, it went from 0.8 to 1.9 N/m with the mesh and the thickness.", "The cut breaks 30.7 Mg–Zn (2.95 to 3.33 Å), 21.9 Zn–Zn (2.53 to 2.96 Å) and 4.4 Mg–Mg (3.20 Å) bonds per nm², for the two new faces together.", "The slab is bare and stoichiometric. A learned potential (PET-OMat) chose its cut and starting positions, from which r²SCAN relaxed it. A reconstruction may have been missed, and no other thickness was tried."], "caution": "The crystal's structure or ground state is in some doubt; see the notes after the results.", "structure": {"cell": {"a": 5.127, "c": 25.16}, "sites": [["Mg", "3a", 0, 0, 0], ["Mg", "6c", 0, 0, 0.1425], ["Zn", "3b", 0, 0, 0.5], ["Zn", "6c", 0, 0, 0.3336], ["Zn", "18h", 0.1648, 0.8352, 0.2491]], "relaxed_in": "r²SCAN", "starting_structure": "a calculated one from the Alexandria database", "slab": {"atoms": 36, "thickness_A": 12.6, "surface_cell": {"a": 5.13, "b": 8.89, "gamma": 90.0}}}, "values": {"surface_energy_J_per_m2": 0.92, "work_function_eV": 4.25, "tensile_surface_stress_averaged_over_directions_N_per_m": 2.1, "outer_atoms_move_out_from_slab_middle_A": {"Zn": 0.03}}, "ground_state": {"method": "r²SCAN", "program": "dft", "energy_above_hull_meV_per_atom": 24, "magnetic_order": "none"}, "notes_on_the_results": {"notes": ["The remaining notes are on the crystal's structure and ground state.", "The crystal's relaxation began in space group C2/m with 12 atoms in the primitive cell, and ended within 0.03 Å of the higher symmetry of space group R-3m.", "Learned potentials relaxed some other structures of this formula and put them higher, and DFT didn't calculate them, so one may still be lower."]}, "run_times": {"this_property": ["The learned potential PET-OMat, first guess at the structure, which DFT may not use (12 atoms): 9 s on 4 vCPUs (Intel Xeon).", "The learned potential PET-OMat, screening and relaxations of candidate slabs, 3 runs (at most 112 atoms): from 83 s (1 face) to 8.4 min (12 faces) on 16 vCPUs (AMD EPYC), summing to 12 min.", "r²SCAN relaxation in a fixed cell, 4 runs (cell with vacuum): from 32 s (24 atoms, 64 k-points, 4 steps) to 4.1 min (72 atoms, 20 k-points, 5 steps) on 16 vCPUs (Intel Xeon), summing to 8.5 min.", "r²SCAN single point, 8 runs: from 51 s (12 atoms, 968 k-points) to 2.8 min (72 atoms, 42 k-points, cell with vacuum) on 16 vCPUs (Intel Xeon), summing to 14 min.", "Together these used 9.0 vCPU-hours.", "These runs were for 4 cuts of its faces together."]}}